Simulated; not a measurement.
{"formula": "SrPd3P2", "space_group": "C2/m", "property": "orbital make-up of the electronic states", "method": {"name": "r²SCAN, with Löwdin's projections of the states", "program": "our DFT code", "known_error": "In our tests on 61 crystals, our DFT code and VASP agreed within 0.05 eV on a centre and 1 point on a share nine times in ten, but another choice of orbitals often changes a share by 10 to 60% of itself, and typically moves a centre by 0.1 eV, or by 0.3 for an early metal's d and 0.7 for a metal's p."}, "notes": ["Our DFT code projects the states on free atoms' orbitals, made orthogonal by Löwdin's method, and our own script averages over energy, so counts and shares are approximate.", "A shell's centre is the mean energy of the middle 80% of its filled states, over all its element's atoms, and its marks are the means around their 10% and 90% points. Its count includes its share of the bonds, so a formally empty shell has one too.", "Energies are from the Fermi level, and states are counted down to −12 eV, or −17 for P 3p. A shell may have gaps between its marks, so its centre is a mean and needn't be a level. Weight in a distant band can pull a mark far out, and the centre too.", "Densities of states are of both spins, and are converged to about 5%, except beside narrow peaks and in dips. Those at the Fermi level are averaged over about 0.1 eV, so beside a steep edge they take in its tail.", "The rest of the states lies in shells that aren't named, such as most elements' outer s, or in no orbital, as between the atoms. Most metals' empty p shells aren't projected on, so their neighbours' counts and shares take in part of that weight.", "The empty d shell of Sr is projected on for the shares, and not for the counts.", "The d shell of Sr is wide enough to take in part of the neighbours' states, so its weight at the Fermi level can be too high."], "structure": {"cell": {"a": 15.225, "b": 4.061, "c": 7.418, "beta": 114.21}, "sites": [["Sr", "4i", 0.1578, 0, 0.069], ["Pd", "4i", 0.0454, 0, 0.3517], ["Pd", "4i", 0.3163, 0, 0.5772], ["Pd", "4i", 0.405, 0, 0.3143], ["P", "4i", 0.182, 0, 0.6679], ["P", "4i", 0.4831, 0, 0.8407]], "relaxed_in": "r²SCAN", "starting_structure": "a calculated one from the Alexandria database"}, "values": {"filled_shells": {"Pd 4d": {"electrons_per_atom": 9.3, "centre_eV": -3.49, "lower_mark_eV": -5.6, "upper_mark_eV": -1.7}, "P 3p": {"electrons_per_atom": 3.8, "centre_eV": -4.28, "lower_mark_eV": -6.6, "upper_mark_eV": -0.8}}, "states_at_the_fermi_level_per_eV_per_atom": 0.43, "mean_states_per_eV_per_atom_in_ranges_from_the_fermi_level": {"−1.5 to 0 eV": 0.5, "−0.3 to 0 eV": 0.34, "0 to 0.3 eV": 0.52, "0 to 1.5 eV": 0.33}, "shares_at_the_fermi_level_percent": {"Pd 4d": 41, "P 3p": 37, "Sr 4d": 12, "the rest": 11}, "states_at_the_fermi_level_per_eV_per_atom_of_its_element": {"Sr 4d": 0.3, "Pd 4d": 0.35, "P 3p": 0.48}}, "ground_state": {"method": "r²SCAN", "program": "our DFT code", "energy_above_hull_meV_per_atom": 32, "magnetic_order": "none"}, "notes_on_the_results": {"notes": ["Within 1.5 eV of the Fermi level the density of states, per eV and atom and averaged over about 0.1 eV, is highest (0.67) at −0.85 eV. Within 1.5 eV of the Fermi level it is lowest (0.16) at +1.35 eV."]}, "run_times": {"this_property": ["Our DFT code, r²SCAN single point with density of states, 2 runs (12 atoms, 486 k-points, 2,890-point k-mesh for the density of states): 74 to 83 s each on 16 vCPUs (AMD EPYC).", "Of these, the runs added for the analysis of the shells (methods run: r²SCAN) used 20 vCPU-minutes.", "Of these, the runs added for the analysis of the Fermi level (methods run: r²SCAN) used 22 vCPU-minutes.", "A calculation may also rest on runs that weren't added for it."]}}